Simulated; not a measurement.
{"material": "amorphous La₀.₇B₀.₃O₁.₅ on GaN", "family": "amorphous insulators on GaN and silicon carbide", "design": {"channel": "GaN", "host": "La", "guest": "B", "share": 0.3, "nitrogen": 0}, "what": "one cell of amorphous La₀.₇B₀.₃O₁.₅", "formula": "La28B12O60", "method": "Quenched from the melt with the learned potential PET-MAD, which also gave the vibrations, and relaxed with its cell in r²SCAN (our DFT code). The gap with vibrations is from one snapshot, so its difference from the gap at rest is noisy. A gap is at Γ. It passes over one filled level for every 20 anions, and up to as many empty ones that are spread over fewer than ten atoms. The optical permittivity is from r²SCAN in VASP.", "check_against_measurements": {"summary": "Barriers for holes were compared with 18 photoemission values from three groups, mostly of simple oxides on GaN. A change of insulator within one group's values was 0.63 eV off, against 1.03 eV for predicting no change, but among the metal oxides alone it was hardly better than predicting no change. Barriers for electrons failed the same check (1.6 eV off, no better than no change), and oxynitrides, the interface's own dipole and the other properties are unchecked.", "properties": {"barrier for holes": {"bar": "missed, with an error in a change of 0.63 eV, where 0.5 was allowed and predicting no change gives 1.03", "least_change_taken_as_resolved": "0.65 eV"}}, "failed": {"barrier for electrons": "an error in a change of 1.63 eV, against a bar of 0.50 and 1.60 for predicting no change"}}, "known_limit": "Against 12 measured cases on GaN and SiC, ten of this method's conduction edges were within about 0.8 eV, as often high as low. MgO's was about 3 eV too low, and that of an oxide of Al and Ti 1.5 eV too high. So a change in the barrier for electrons between insulators was no better than predicting none.", "caveats": ["By our own rule, a cell is partly crystallised if its cations' strongest Bragg peak is over half a perfect crystal's. Glassy ones have 0.15 to 0.4 of it, and some lie between.", "The hybrid's gaps of these glasses can miss those of real films by about 2 eV either way. Silica's is 9.9 eV against a measured 8.9 (Afanas'ev and Stesmans, 2000), and MgO's barriers on GaN are 2.3 eV for holes and 0.1 for electrons, against a measured 1.2 and 2.8 (Supardan and colleagues, 2019)."], "quench_ps": 14.7, "partly_crystallised": false, "density_g_cm3": 5.512, "optical_permittivity_zz": 3.719, "gap_ev": {"r2scan": 4.409, "hse06": 5.338, "dielectric_dependent_pbe0": 6.263, "dielectric_dependent_pbe0_with_vibrations": 6.104}, "cations": {"B": {"anions_around": 3.083, "median_bond_angstrom": 1.386}, "La": {"anions_around": 7.179, "median_bond_angstrom": 2.5}}, "largest_force_left_ev_angstrom": 0.058, "structure_from_learned_potential": {"lattice_angstrom": [[11.449, 0.0, 0.0], [0.0, 11.449, 0.0], [0.0, 0.0, 11.449]], "sites_fractional": [["O", 0.1203, 0.5667, 0.2911], ["B", 0.8083, 0.1901, 0.3097], ["La", 0.1819, 0.8933, 0.8021], ["O", 0.8735, 0.2717, 0.8658], ["B", 0.3054, 0.6925, 0.5921], ["O", 0.5305, 0.9991, 0.6479], ["La", 0.382, 0.5106, 0.1291], ["B", 0.7213, 0.8171, 0.3677], ["O", 0.7672, 0.2534, 0.4018], ["La", 0.6077, 0.4052, 0.3844], ["La", 0.7685, 0.315, 0.6685], ["O", 0.078, 0.0083, 0.4985], ["O", 0.8236, 0.9928, 0.4679], ["O", 0.0975, 0.7747, 0.3112], ["O", 0.316, 0.6931, 0.4636], ["La", 0.4852, 0.752, 0.993], ["O", 0.1131, 0.4538, 0.8247], ["O", 0.3821, 0.3448, 0.5785], ["La", 0.1524, 0.2094, 0.1891], ["O", 0.422, 0.721, 0.643], ["O", 0.8312, 0.7799, 0.3337], ["La", 0.7622, 0.7313, 0.1178], ["O", 0.5612, 0.6574, 0.1586], ["O", 0.109, 0.8845, 0.0022], ["O", 0.3547, 0.0368, 0.5425], ["O", 0.94, 0.4451, 0.5926], ["O", 0.21, 0.526, 0.9976], ["O", 0.0389, 0.6458, 0.466], ["O", 0.1003, 0.068, 0.7474], ["La", 0.2058, 0.1763, 0.6043], ["La", 0.954, 0.9593, 0.32], ["La", 0.5998, 0.3721, 0.9683], ["O", 0.538, 0.7999, 0.7936], ["O", 0.965, 0.0381, 0.9884], ["O", 0.7935, 0.8635, 0.7476], ["O", 0.9839, 0.2444, 0.6251], ["La", 0.2756, 0.9375, 0.135], ["O", 0.2687, 0.5725, 0.6309], ["La", 0.8216, 0.6186, 0.4863], ["La", 0.9273, 0.0232, 0.6404], ["O", 0.0651, 0.638, 0.8967], ["O", 0.6216, 0.1534, 0.9762], ["O", 0.741, 0.1087, 0.6732], ["La", 0.2746, 0.4823, 0.44], ["B", 0.413, 0.0158, 0.6468], ["O", 0.3978, 0.3509, 0.98], ["La", 0.6463, 0.9825, 0.8234], ["La", 0.1028, 0.6922, 0.1047], ["B", 0.0859, 0.6635, 0.3578], ["O", 0.7175, 0.4415, 0.8155], ["La", 0.8801, 0.4929, 0.9297], ["La", 0.5724, 0.0236, 0.1513], ["O", 0.2152, 0.7773, 0.6262], ["La", 0.0697, 0.6191, 0.6722], ["O", 0.2084, 0.1298, 0.0157], ["O", 0.4264, 0.9652, 0.0079], ["La", 0.8299, 0.185, 0.0458], ["La", 0.383, 0.1551, 0.9198], ["O", 0.2557, 0.257, 0.7832], ["O", 0.3139, 0.7203, 0.1214], ["O", 0.9272, 0.5875, 0.112], ["O", 0.678, 0.499, 0.5672], ["La", 0.9199, 0.4281, 0.2319], ["B", 0.4282, 0.7652, 0.7542], ["O", 0.7788, 0.3813, 0.0836], ["O", 0.9378, 0.8694, 0.1138], ["B", 0.012, 0.35, 0.5737], ["O", 0.0196, 0.311, 0.0742], ["La", 0.2343, 0.8955, 0.4409], ["B", 0.0002, 0.9338, 0.0327], ["La", 0.0739, 0.2288, 0.8788], ["B", 0.4875, 0.3029, 0.6236], ["B", 0.8786, 0.7834, 0.7302], ["La", 0.6462, 0.6183, 0.753], ["O", 0.1449, 0.0233, 0.2629], ["O", 0.3391, 0.76, 0.8328], ["O", 0.3956, 0.1558, 0.1801], ["O", 0.9934, 0.8199, 0.7216], ["B", 0.1321, 0.5377, 0.9094], ["O", 0.7425, 0.6427, 0.9394], ["O", 0.3504, 0.0198, 0.7493], ["La", 0.3427, 0.4424, 0.7924], ["O", 0.4419, 0.5259, 0.3372], ["O", 0.4962, 0.5533, 0.8966], ["O", 0.6542, 0.8832, 0.293], ["O", 0.667, 0.7644, 0.4618], ["B", 0.4109, 0.2714, 0.206], ["O", 0.3942, 0.9048, 0.295], ["O", 0.5724, 0.2627, 0.547], ["O", 0.7675, 0.5137, 0.3257], ["O", 0.509, 0.3089, 0.7424], ["La", 0.6448, 0.0675, 0.4907], ["O", 0.5155, 0.3306, 0.195], ["O", 0.733, 0.1196, 0.246], ["La", 0.4881, 0.7315, 0.3397], ["O", 0.6555, 0.8876, 0.0229], ["O", 0.8559, 0.6668, 0.7033], ["O", 0.9225, 0.1958, 0.2673], ["O", 0.312, 0.3381, 0.243], ["O", 0.1161, 0.3573, 0.5123]]}, "structure_after_r2scan": {"lattice_angstrom": [[11.766, -0.049, -0.131], [-0.049, 11.327, 0.169], [-0.131, 0.169, 11.259]], "sites_fractional": [["O", 0.1208, 0.5653, 0.2954], ["B", 0.8051, 0.1898, 0.3124], ["La", 0.1815, 0.8835, 0.8001], ["O", 0.8788, 0.2791, 0.862], ["B", 0.3007, 0.6905, 0.588], ["O", 0.5238, 0.0148, 0.6555], ["La", 0.3834, 0.5117, 0.128], ["B", 0.7125, 0.8288, 0.3797], ["O", 0.7638, 0.254, 0.4032], ["La", 0.6094, 0.4102, 0.3839], ["La", 0.7734, 0.3155, 0.6705], ["O", 0.0778, 0.0046, 0.4989], ["O", 0.8255, 0.9964, 0.4677], ["O", 0.0973, 0.7758, 0.3086], ["O", 0.3088, 0.6916, 0.4578], ["La", 0.4852, 0.7569, 0.9937], ["O", 0.1156, 0.4517, 0.8238], ["O", 0.3887, 0.348, 0.5756], ["La", 0.1579, 0.2151, 0.1827], ["O", 0.4173, 0.7217, 0.6355], ["O", 0.8143, 0.7936, 0.3328], ["La", 0.7635, 0.7223, 0.1221], ["O", 0.56, 0.6614, 0.1653], ["O", 0.1052, 0.8855, 0.0013], ["O", 0.3576, 0.0434, 0.5296], ["O", 0.9413, 0.4411, 0.5892], ["O", 0.2079, 0.5155, 0.0048], ["O", 0.0287, 0.6459, 0.4618], ["O", 0.1005, 0.0619, 0.7514], ["La", 0.2029, 0.1686, 0.6033], ["La", 0.9559, 0.9621, 0.3207], ["La", 0.6008, 0.376, 0.9709], ["O", 0.5372, 0.8007, 0.7861], ["O", 0.9672, 0.0425, 0.9903], ["O", 0.7965, 0.8516, 0.7546], ["O", 0.9877, 0.2393, 0.6265], ["La", 0.2759, 0.9419, 0.1296], ["O", 0.2654, 0.5702, 0.6298], ["La", 0.8207, 0.622, 0.4839], ["La", 0.929, 0.0192, 0.642], ["O", 0.0758, 0.6378, 0.8936], ["O", 0.6285, 0.1519, 0.9742], ["O", 0.7462, 0.1041, 0.678], ["La", 0.2775, 0.4775, 0.4385], ["B", 0.409, 0.0239, 0.6403], ["O", 0.402, 0.3499, 0.9809], ["La", 0.652, 0.9808, 0.8255], ["La", 0.1049, 0.6888, 0.1041], ["B", 0.0841, 0.663, 0.3575], ["O", 0.7144, 0.4392, 0.8146], ["La", 0.8817, 0.4933, 0.9268], ["La", 0.5728, 0.0289, 0.1502], ["O", 0.2135, 0.7745, 0.6218], ["La", 0.07, 0.6126, 0.6674], ["O", 0.213, 0.1335, 0.0121], ["O", 0.4266, 0.9665, 0.0034], ["La", 0.834, 0.1856, 0.0467], ["La", 0.3844, 0.1568, 0.9091], ["O", 0.2523, 0.2591, 0.7784], ["O", 0.3119, 0.7195, 0.1107], ["O", 0.9298, 0.5863, 0.1103], ["O", 0.6806, 0.5029, 0.564], ["La", 0.9193, 0.4255, 0.2381], ["B", 0.4292, 0.7653, 0.7478], ["O", 0.7816, 0.3798, 0.084], ["O", 0.9374, 0.8668, 0.1126], ["B", 0.0134, 0.347, 0.5725], ["O", 0.0167, 0.3122, 0.076], ["La", 0.2343, 0.8973, 0.4353], ["B", 0.0002, 0.9338, 0.0329], ["La", 0.0742, 0.2273, 0.8744], ["B", 0.4891, 0.3025, 0.6263], ["B", 0.8816, 0.7748, 0.7345], ["La", 0.6502, 0.6235, 0.7511], ["O", 0.1459, 0.0259, 0.259], ["O", 0.3438, 0.7621, 0.8272], ["O", 0.3973, 0.1524, 0.1821], ["O", 0.9922, 0.8145, 0.7192], ["B", 0.1358, 0.5331, 0.9105], ["O", 0.7403, 0.6368, 0.9431], ["O", 0.337, 0.0233, 0.736], ["La", 0.3451, 0.4438, 0.7904], ["O", 0.4423, 0.5265, 0.3407], ["O", 0.4979, 0.5553, 0.8928], ["O", 0.6378, 0.9032, 0.3192], ["O", 0.669, 0.7663, 0.4765], ["B", 0.4128, 0.2677, 0.2101], ["O", 0.3879, 0.8969, 0.2939], ["O", 0.5746, 0.2659, 0.5527], ["O", 0.77, 0.5208, 0.3194], ["O", 0.5022, 0.3007, 0.7488], ["La", 0.6485, 0.0697, 0.4934], ["O", 0.5157, 0.3271, 0.2022], ["O", 0.7315, 0.1226, 0.2446], ["La", 0.4871, 0.7328, 0.3518], ["O", 0.6543, 0.8859, 0.0275], ["O", 0.8611, 0.6556, 0.7117], ["O", 0.9173, 0.1947, 0.2744], ["O", 0.3177, 0.3343, 0.2473], ["O", 0.114, 0.3577, 0.5109]]}, "run_times": ["r²SCAN and HSE06 on the channel's crystal in our DFT code (4 atoms): 11 s on 16 vCPUs (Intel Xeon).", "melt, quench and vibrations of the glass with PET-MAD, 6 runs (100 atoms): 1,218 to 2,133 s each on 4 vCPUs (AMD EPYC, Intel Xeon).", "r²SCAN relaxation of the glass in our DFT code, 6 runs (100 atoms): 133 to 934 s each on 16 vCPUs (AMD EPYC, Intel Xeon).", "levels of the glass in our DFT code, once with HSE06 and twice with dielectric-dependent PBE0, 6 runs (100 atoms): 219 to 405 s each on 16 vCPUs (AMD EPYC, Intel Xeon).", "melt and quench of the insulator on the channel with PET-MAD, 10 runs (277 atoms): 961 to 1,580 s each on 16 vCPUs (AMD EPYC, Intel Xeon).", "r²SCAN relaxation of the stack in our DFT code, 10 runs (367 atoms): 563 to 1,688 s each on 16 vCPUs (Intel Xeon)."]}